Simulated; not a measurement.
{"formula": "Th2OsI2", "space_group": "R-3m", "property": "optical response and colour of a metal", "method": {"name": "r²SCAN+rVV10", "program": "dft", "known_error": "In our tests on 21 metals, its reflectance near 633 nm missed the measured one by 4 percentage points in the median, but by 19 to 28 in copper, TiN and AuAl₂, and in an earlier test by 38 in VN."}, "notes": ["The spectrum is that of independent particles, without local fields or spin–orbit coupling. The free electrons' damping isn't calculated, but taken as 0.1 eV. The transitions between bands are smeared by 0.1 eV, and their lifetimes, which would smooth peaks and dips, are left out.", "A reflectance is a flat surface's at normal incidence, and the colour is that of its mirror reflection in daylight. They and ε are means over polarisations. The film is free-standing and has that mean ε, and the sunlight is AM1.5G. The sphere is far smaller than the wavelength, and a value for a range is a mean over photon energy.", "Local fields would change ε most for light polarised perpendicular to its layers.", "The lowest plasmon is taken as the first energy at which ε₁ rises through zero with an ε₂ under 2, or under 5 if that zero is sharp. The strongest peak of energy loss can lie far higher. Over 8 eV ε₁ often grazes zero, so the plasmon can be many eV wide, and another zero could have counted. Its energy hasn't been tested against measurement."], "values": {"unscreened_plasma_energy_of_free_electrons_eV": 1.78, "least_unscreened_plasma_energy_over_polarisations_eV": 0.2, "polarisation_of_plasmon_and_onset": "across c", "lowest_plasmon_eV": 15.28, "interband_onset_eV": null, "reflectance_percent": {"450 nm": 38, "550 nm": 36, "633 nm": 33, "650 nm": 31}, "permittivity_at_633_nm": {"ε1": 12, "ε2": 4.1}, "interband_ε2": {"0.5 eV": 39, "0.75 eV": 20, "1 eV": 5.5, "1.25 eV": 2.4, "1.5 eV": 3.0, "2 eV": 4.7, "3 eV": 12, "5 eV": 11}, "colour_CIELAB": {"L*": 66, "a*": -1, "b*": -4, "C*": 4}, "sunlight_absorbed_by_an_opaque_piece_percent": 63, "daylight_through_a_10_nm_film_percent": 43, "width_of_hyperbolic_range_eV": 0.13, "absorption_of_a_small_sphere_in_water_um2_per_um3": {"400 to 700 nm": 8.6, "700 to 1350 nm": 7.4}, "mean_interband_ε2_from_800_to_2500_nm": 12}, "structure": {"cell": {"a": 4.162, "c": 33.28}, "sites": [["Th", "6c", 0, 0, 0.3791], ["Os", "3a", 0, 0, 0], ["I", "6c", 0, 0, 0.2177]], "relaxed_in": "r²SCAN+rVV10", "starting_structure": "a guess, made by putting other elements into a known structure and scaling its cell"}, "ground_state": {"method": "r²SCAN+rVV10", "program": "dft", "energy_above_hull_meV_per_atom": 0, "magnetic_order": "none"}, "notes_on_the_results": {"notes": ["The free electrons' plasma energy is 1.78 eV (2.2 across c and 0.2 along c). The plasmon is given for light polarised across c, where the crystal conducts best. That polarisation's ε₁ first rises through zero at 0.26 eV, but with an ε₂ of 44 that is too damped to count as a plasmon. The lowest zero that is sharp, or has little loss, is the plasmon at 15.28 eV.", "Up to 8 eV, the mean ε₂ of the transitions between bands has local peaks of 39 at 0.5 eV, 12 at 2.9 eV, 13 at 4.5 eV and 10 at 6.4 eV. For light polarised across c, the ε₂ of the transitions between bands is already over 1 at 0.3 eV, the lowest energy that is looked at, so no onset is given. A clear window, in which it stays under 1 just above the plasmon, is looked for only where the plasmon lies under 5 eV.", "At 633 nm, depending on the polarisation, it reflects 30% across c and 37% along c, a contrast of 7 points.", "Between 0.5 and 5 eV, a small sphere of it in water absorbs with its most prominent peak at 1.16 eV, where its cross-section for each volume is 17 μm² per μm³ and ε is −2.3 + 4.5i for the polarisation that absorbs most. By 5 eV that cross-section has risen further, to 42. The sphere's plasmon needs ε₁ near −3.5 and a small ε₂.", "From 0.92 eV to 1.05 eV the crystal is hyperbolic: ε₁ is negative for one polarisation and positive for another, and in both larger in size than ε₂. The loss matters least at 1.00 eV, where ε is −9.2 + 8.4i across c and 11 + 0.71i along c. Its lower end is set by the negative ε₁, and just beyond it ε is −14 + 14i across c. Its upper end is set by the negative ε₁, and just beyond it ε is −6.3 + 6.4i across c."]}, "run_times": {"this_property": ["r²SCAN+rVV10 single point with independent-particle optics (5 atoms, 432 k-points, 111 bands, k·p interpolation between the k-points): 34 s on 4 vCPUs (AMD EPYC)."]}}